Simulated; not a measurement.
{"formula": "C8H12N2O4S2Zn", "space_group": "P2_1", "property": "Bader charges", "method": {"name": "r²SCAN+rVV10, with Bader's analysis of the density", "program": "our DFT code", "known_error": "In our tests on over 100 crystals, our DFT code's and VASP's mean charges of an element differed by 0.01 e in the median, and by about 0.3 e at most, in perchlorates, where our DFT code's match a calculation with all the electrons."}, "notes": ["Sites are numbered by element in the order of the structure's list, and are given only where an element's atoms differ by 0.05 e or more.", "A Bader charge is not an oxidation state: in a salt it's usually smaller, and in an alloy it also counts how the atoms share the space.", "Our own script averages the atoms' charges, and gives any maximum of the density on a bond between two like atoms of a non-metal or metalloid to those atoms.", "The remaining notes are on the crystal's structure and ground state.", "The gap in r²SCAN+rVV10 is typically 20 to 30% too narrow, by our tests."], "values": {"mean_charges_e": {"N": -1.12, "H": 0.14, "Zn": 1.32, "C": 0.54, "O": -1.27, "S": -0.01}, "charges_of_unlike_sites_e": {"H1": 0.46, "H2": 0.07, "H3": 0.09, "H4": 0.47, "H5": 0.09, "H6": 0.08, "H7": 0.1, "H8": 0.05, "H9": 0.06, "H10": 0.07, "H11": 0.06, "H12": 0.07, "C1": 1.75, "C2": 1.73, "C3": 0.31, "C4": 0.23, "C5": 0.32, "C6": 0.21, "C7": -0.11, "C8": -0.09}, "mean_basin_volumes_Å3": {"N": 10.5, "H": 5.3, "Zn": 10.2, "C": 7.1, "O": 16.4, "S": 27.6}}, "structure": {"cell": {"a": 9.553, "b": 5.609, "c": 10.261, "beta": 93.64}, "sites": [["N", "2a", 0.1529, 0, 0.1881], ["N", "2a", 0.1657, 0.2466, 0.7243], ["H", "2a", 0.0917, 0.1445, 0.1633], ["H", "2a", 0.1365, 0.9768, 0.9835], ["H", "2a", 0.1741, 0.9395, 0.6111], ["H", "2a", 0.185, 0.2966, 0.8196], ["H", "2a", 0.2025, 0.8915, 0.7833], ["H", "2a", 0.2648, 0.5722, 0.7037], ["H", "2a", 0.2593, 0.2596, 0.3045], ["H", "2a", 0.3208, 0.9597, 0.3303], ["H", "2a", 0.3515, 0.2677, 0.4856], ["H", "2a", 0.3737, 0.8682, 0.9561], ["H", "2a", 0.3905, 0.7101, 0.1058], ["H", "2a", 0.455, 0.439, 0.5988], ["Zn", "2a", 0.0501, 0.7668, 0.3032], ["C", "2a", 0.1273, 0.6207, 0.0545], ["C", "2a", 0.1305, 0.5201, 0.5346], ["C", "2a", 0.1848, 0.8758, 0.0652], ["C", "2a", 0.2224, 0.0096, 0.7022], ["C", "2a", 0.2344, 0.4212, 0.641], ["C", "2a", 0.2817, 0.0907, 0.2578], ["C", "2a", 0.3444, 0.8674, 0.0568], ["C", "2a", 0.3679, 0.3139, 0.5882], ["O", "2a", 0.0026, 0.5201, 0.5547], ["O", "2a", 0.081, 0.5256, 0.1561], ["O", "2a", 0.1324, 0.5224, 0.9465], ["O", "2a", 0.1823, 0.6073, 0.4345], ["S", "2a", 0.41, 0.0499, 0.6846], ["S", "2a", 0.4102, 0.1345, 0.1374]], "relaxed_in": "r²SCAN+rVV10", "starting_structure": "a measured one from the Crystallography Open Database"}, "ground_state": {"method": "r²SCAN+rVV10", "program": "our DFT code", "energy_above_hull_meV_per_atom": 191, "magnetic_order": "none"}, "run_times": {"this_property": ["Our DFT code, r²SCAN+rVV10 single point with Bader charges (58 atoms, 72 k-points): 47 s on 16 vCPUs (AMD EPYC)."]}}